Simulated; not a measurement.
{"formula": "Mg5Rh2", "space_group": "P6_3/mmc", "property": "surface energy and work function", "of": {"face": "(1 0 -1 1)", "terminations": ["Mg, with Mg at 0.29 Å and 2 Rh at 0.70 Å beneath it as cut", "Mg, with 2 Rh at 0.41 Å beneath it as cut"]}, "method": {"name": "r²SCAN on a slab", "program": "dft", "known_error": "In our r²SCAN tests, work functions were 0.2 eV too low on average and up to 0.7 (37 faces of 16 crystals), and five elements' mean surface energies within 21% of measurement; compounds' are untested."}, "notes": ["The surface stress is rough: in our test on one face of a metal, it went from 0.8 to 1.9 N/m with the mesh and the thickness.", "The cut breaks 24.7 Mg–Mg (2.88 to 3.24 Å) and 18.2 Mg–Rh (2.58 to 2.89 Å) bonds per nm², for the two new faces together.", "The slab's two sides differ, so its energy and stress are their means, and any pair of numbers is in the order of the terminations.", "The slab is bare and stoichiometric. A learned potential (PET-OMat) chose its cut and starting positions, from which r²SCAN relaxed it, with its middle held. A reconstruction may have been missed, and no other thickness was tried."], "structure": {"cell": {"a": 8.567, "c": 7.968}, "sites": [["Mg", "2a", 0, 0, 0], ["Mg", "6h", 0.5405, 0.081, 0.25], ["Mg", "12k", 0.1911, 0.3822, 0.0643], ["Rh", "2c", "1/3", "2/3", 0.25], ["Rh", "6h", 0.8782, 0.7564, 0.25]], "relaxed_in": "r²SCAN", "starting_structure": "a measured one from the Crystallography Open Database", "slab": {"atoms": 56, "thickness_A": 10.9, "surface_cell": {"a": 8.57, "b": 11.7, "gamma": 68.5}}}, "values": {"mean_surface_energy_J_per_m2": 1.17, "work_function_eV": [3.46, 3.65], "mean_tensile_surface_stress_averaged_over_directions_N_per_m": 0.5, "outer_atoms_move_out_from_slab_middle_A": [{"Mg": 0.19}, {"Mg": 0.0}]}, "ground_state": {"method": "r²SCAN", "program": "dft", "energy_above_hull_meV_per_atom": 10, "magnetic_order": "none"}, "notes_on_the_results": {"notes": ["Another cut of this face gives 1.14 J/m²."]}, "run_times": {"this_property": ["The learned potential PET-OMat, first guess at the structure, which DFT may not use (28 atoms): 10 s on 4 vCPUs (AMD EPYC).", "The learned potential PET-OMat, screening and relaxations of candidate slabs, 4 runs: from 2.6 min (at most 112 atoms, 1 face) to 6.1 min (at most 112 atoms, 10 faces) on 16 vCPUs (AMD EPYC), summing to 15 min.", "r²SCAN relaxation in a fixed cell, 6 runs (cell with vacuum): from 47 s (56 atoms, 25 k-points, 5 steps) to 2.9 min (112 atoms, 12 k-points, 4 steps) on 16 vCPUs (AMD EPYC), summing to 10 min.", "r²SCAN single point, 12 runs: from 22 s (28 atoms, 441 k-points) to 3.5 min (56 atoms, 240 k-points) on 16 vCPUs (AMD EPYC), summing to 23 min.", "Together these used 13 vCPU-hours.", "These runs were for 6 cuts of its faces together."]}}